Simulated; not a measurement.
{"property": "how strain changes a hop's barrier", "host": "wurtzite AlN", "formula": "AlN", "defect": "C on a site of N paired with a vacancy of N", "symbol": "C_N–v_N", "method": "Plane-wave PAW DFT, in a supercell of 160 sites with one k-point away from Γ, Gaussian smearing of 0.01 eV and no symmetry, at 0 K and without vibrations, dispersion or spin–orbit coupling. The starts are the lowest form and the highest saddle of the lowest path for long-range travel that a search with elastic bands had found in r²SCAN, without strain and with an older build. That path keeps the vacancy within 4.4 Å of the guest. r²SCAN relaxed the atoms to 0.005 eV/Å without strain, and to 0.01 at each strain of the series. The saddle, to twice those forces, came from a minimum-mode search that tested its curvature and order once but not its ends, and was mostly followed by relaxations across that mode and our own Newton steps along it. HSE06 and PBEsol each moved the atoms again, without strain. Each method has its own lattice and elastic constants, and its cutoff's middle is 570 eV in r²SCAN, 510 eV in HSE06 and 510 eV in PBEsol. Each relaxed cell was searched for lower electronic states. A strained one starts from the unstrained structure and magnetic order, so another form may come lower under strain. Dipoles come from the stress less the perfect supercell's, averaged over the defect's own symmetry.", "known_error": "This kind missed its check against measurements. The main methods missed five measured migration volumes, all small, by 93% of their mean size on average. Only one was in a host with a gap, germanium, where r²SCAN has the right sign but over twice the size. No saddle's anisotropy was checked. A migration volume can depend on the supercell's size, mostly in oxides and Ge. In r²SCAN a larger supercell changed 13 of 77 migration volumes by over 10% and 0.5 Å³, with a median of 19% among those. Ten of them were among the 32 in oxides, and two among the five in Ge.", "definitions": "Strain and stress are positive in tension. The conventional cell's a lies along x and its b in the plane of x and y, and tensors are listed as xx, yy, zz, yz, xz and xy. The elastic dipole is minus the formation energy's slope in the strain, with the atoms' chemical potentials fixed. The relaxation volume is that energy's slope in the pressure, where 1 Å³ is 6.24 meV/GPa. It's the crystal's change of volume at a fixed number of sites. An atom's listed neighbours are only its nearest, and may leave out bonds that are over about a tenth longer. So these volumes and the series leave out the new site that a vacancy's atom may take elsewhere, which its formation volume and enthalpy would include. The barrier is the saddle's energy over the lowest form's, which needn't lie beside it, and leaves out the defect's formation. The migration dipole is the saddle's less the mean over the lowest form's orientations, and a positive migration volume means that pressure raises the barrier. Under biaxial strain the crystal is a film on the named plane with a free face, and under uniaxial stress a bar along the named direction with free sides, both by linear elasticity. Slopes are for the printed orientation under each equivalent plane or direction. The series takes at each sign the one that lowers the energy most, as if the defect could turn, and does so for the form and the saddle separately, so it gives the easiest copy of this hop, which needn't be enough for long-range travel. The barrier's slopes hold only while a strain splits the lowest form's orientations by less than kT.", "notes": ["Another saddle on the path lay within 0.15 eV of this one, and could become the highest under strain.", "Another form lay within 0.15 eV of the lowest, and could fall below it under strain.", "This charge needn't be the stable one at a given Fermi level.", "Without strain, one such path runs only within one plane, or any equivalent one, and the search found none as low that spreads further.", "At some strains the program doubted the state or energy of the saddle (replaced_spins)."], "host_crystal": {"space_group": "P6_3mc", "a_b_c_Å": {"r²SCAN": [3.107, 3.107, 4.979], "HSE06": [3.105, 3.105, 4.968], "PBEsol": [3.113, 3.113, 4.982]}, "volume_per_atom_Å3": {"r²SCAN": 10.41, "HSE06": 10.37, "PBEsol": 10.45}, "bulk_modulus_GPa": {"r²SCAN": 210, "HSE06": 212, "PBEsol": 200}, "elastic_constants_in_r²SCAN_GPa": {"C11": 407, "C12": 137, "C13": 105, "C33": 383, "C44": 123, "C66": 135}, "band_gap_eV": {"r²SCAN": 4.91, "HSE06": 5.62, "PBEsol": 4.11}, "gap_under_pressure_meV_per_GPa": {"r²SCAN": 42.1, "HSE06": 43.7, "PBEsol": 41.2}}, "lowest_form": {"charge": 0, "net_spin_μB": 0, "structure_in_r²SCAN": {"point_group_within_0.1_Å": "m", "in_words": "One C has 4 Al at 1.86 to 1.95 Å, and lies on a site of N, which in the perfect crystal has 4 neighbours at a mean 1.89 Å. A site of N, which in the perfect crystal has 4 neighbours at a mean 1.89 Å, is empty, with 4 Al at 1.91 to 2.02 Å from its middle.", "nearest_atoms_Å": ["C -0.78 0.45 -1.20", "Al 0.80 -0.46 -0.82", "Al -2.35 -0.46 -0.68", "Al -0.78 2.27 -0.68", "Al 2.35 0.45 1.80", "Al 0.79 -2.26 1.80", "Al -0.82 0.47 1.71", "Al -0.78 0.45 -3.15"]}, "Bader_charges_and_volumes_in_r²SCAN": "C -3.09 e and 20.5 Å³; the perfect host's Al +2.50 e and 3.7 Å³; the perfect host's N -2.50 e and 17.1 Å³", "elastic_dipole_eV": {"r²SCAN": [5.2, 4.5, 1.6, 0.5, -0.9, -0.6], "HSE06": [5.1, 4.4, 1.6, 0.5, -0.9, -0.6], "PBEsol": [4.5, 3.9, 1.0, 0.5, -0.8, -0.5]}, "relaxation_volume_Å3": {"r²SCAN": 2.8, "HSE06": 2.7, "PBEsol": 2.4}}, "saddle": {"charge": 0, "net_spin_μB": 0, "structure_in_r²SCAN": {"point_group_within_0.1_Å": "1", "in_words": "One C has 4 Al at 1.84 to 1.91 Å, and lies on a site of N, which in the perfect crystal has 4 neighbours at a mean 1.89 Å. One N lies between the sites, with 2 Al at 1.75 to 1.83 Å. A site of N, which in the perfect crystal has 4 neighbours at a mean 1.89 Å, is empty, with 4 Al at 1.84 to 1.97 Å from its middle. A site of N, which in the perfect crystal has 4 neighbours at a mean 1.89 Å, is empty, with 3 Al at 1.95 to 2.05 Å and 1 Al at 2.37 Å from its middle. The host's other largest moves are Al by 0.47 Å.", "nearest_atoms_Å": ["C 1.77 -1.69 0.89", "N -0.73 0.59 -0.15", "Al 0.31 1.02 -1.49", "Al -1.45 0.01 1.43", "Al -2.70 1.03 -0.87", "Al 1.94 0.03 1.54", "Al -1.23 -1.62 -0.93", "Al 0.23 -2.61 1.51", "Al 1.82 -1.67 -1.02", "Al 3.35 -2.60 1.47", "Al 0.22 2.86 1.47", "Al -1.32 0.07 -3.58"]}, "Bader_charges_and_volumes_in_r²SCAN": "C -3.07 e and 20.5 Å³; N -2.50 e and 19.0 Å³", "elastic_dipole_eV": {"r²SCAN": [11.0, 7.5, 11.6, -4.3, -8.2, 2.2], "HSE06": [11.0, 7.5, 12.2, -4.5, -8.3, 2.0], "PBEsol": [9.8, 6.5, 10.1, -4.1, -7.8, 2.3]}, "relaxation_volume_Å3": {"r²SCAN": 7.7, "HSE06": 7.8, "PBEsol": 7.1}}, "hop": {"largest_moves_between_its_ends": "N by (1.5, 0.9, 2.5) Å", "barrier_eV": {"r²SCAN": 4.98, "HSE06": 5.06, "PBEsol": 4.53}, "migration_dipole_eV": {"r²SCAN": [6.1, 2.7, 10.0, -4.3, -8.2, 2.2], "HSE06": [6.3, 2.7, 10.5, -4.5, -8.3, 2.0], "PBEsol": [5.7, 2.3, 9.1, -4.1, -7.8, 2.3]}, "migration_volume_Å3": {"r²SCAN": 5.0, "HSE06": 5.1, "PBEsol": 4.7}, "slopes_of_the_barrier": {"meV_per_%_of_biaxial_strain": {"(0 0 1)": {"r²SCAN": -33, "HSE06": -29, "PBEsol": -25}}, "meV_per_%_of_strain_under_uniaxial_stress": {"[1 0 0]": {"r²SCAN": -34, "HSE06": -33, "PBEsol": -30}, "[1 1 0]": {"r²SCAN": -26, "HSE06": -22, "PBEsol": -23}, "[0 1 0]": {"r²SCAN": 24, "HSE06": 24, "PBEsol": 28}}}, "classical_rates_with_an_assumed_prefactor_of_1e13_per_s": {"at_400_°C": {"log10_of_hops_per_s": {"r²SCAN": -24.3, "HSE06": -24.9, "PBEsol": -20.9}, "factor_at_1_GPa_of_pressure": {"r²SCAN": 0.59, "HSE06": 0.58, "PBEsol": 0.6}, "range_of_the_methods_in_decades": 4.0}, "at_1000_°C": {"log10_of_hops_per_s": {"r²SCAN": -6.7, "HSE06": -7.0, "PBEsol": -4.9}, "factor_at_1_GPa_of_pressure": {"r²SCAN": 0.75, "HSE06": 0.75, "PBEsol": 0.76}, "range_of_the_methods_in_decades": 2.1}}}, "agreement_of_the_methods": "Each of the defect's volumes and slopes has 3 methods. Of the 7 that aren't close to zero, they agree on every sign, and their range is a median 14% of the largest size.", "series_in_r²SCAN": {"hydrostatic_pressure": {"volume_change_%": [-1.5, 0.0, 1.5], "pressure_GPa": [3.24, 0.0, -3.05], "lowest_form": {"change_in_formation_energy_meV": [49, 0, -59], "mean_distance_from_C_to_its_4_nearest_Al_Å": [1.891, 1.898, 1.906], "mean_distance_from_an_empty_site_of_N_to_its_neighbours_Å": [1.916, 1.937, 1.958]}, "saddle": {"change_in_formation_energy_meV": [145, 0, -158], "mean_distance_from_C_to_its_4_nearest_Al_Å": [1.884, 1.893, 1.902], "mean_distance_from_an_empty_site_of_N_to_its_neighbours_less_any_that_has_left_its_site_Å": [1.976, 1.992, 2.009]}, "barrier_eV": [5.081, 4.985, 4.886]}, "biaxial_strain_on_(0 0 1)": {"strain_%": [-2.0, -1.0, 0.0, 1.0, 2.0], "stress_GPa": [-10.58, -5.08, 0.0, 4.68, 8.97], "volume_change_per_unit_strain": 1.45, "lowest_form": {"change_in_formation_energy_meV": [127, 76, 0, -99, -222], "mean_distance_from_C_to_its_4_nearest_Al_Å": [1.876, 1.887, 1.898, 1.911, 1.925], "mean_distance_from_an_empty_site_of_N_to_its_neighbours_Å": [1.908, 1.922, 1.937, 1.953, 1.969]}, "saddle": {"change_in_formation_energy_meV": [140, 95, 0, -147, -349], "mean_distance_from_C_to_its_4_nearest_Al_Å": [1.878, 1.885, 1.893, 1.901, 1.91], "mean_distance_from_an_empty_site_of_N_to_its_neighbours_less_any_that_has_left_its_site_Å": [1.962, 1.978, 1.992, 2.009, 2.026]}, "barrier_eV": [4.997, 5.004, 4.985, 4.938, 4.858]}, "uniaxial_stress_along_[1 0 0]_unless_another_is_named": {"strain_%": [-1.0, 0.0, 1.0], "stress_GPa": [-3.56, 0.0, 3.39], "volume_change_per_unit_strain": 0.52, "lowest_form": {"direction": ["[1 1 0]", null, "[1 0 0]"], "change_in_formation_energy_meV": [19, 0, -38], "mean_distance_from_C_to_its_4_nearest_Al_Å": [1.895, 1.898, 1.903], "mean_distance_from_an_empty_site_of_N_to_its_neighbours_Å": [1.931, 1.937, 1.942]}, "saddle": {"direction": ["[0 1 0]", null, "[1 0 0]"], "change_in_formation_energy_meV": [-1, 0, -74], "mean_distance_from_C_to_its_4_nearest_Al_Å": [1.891, 1.893, 1.897], "mean_distance_from_an_empty_site_of_N_to_its_neighbours_less_any_that_has_left_its_site_Å": [1.985, 1.992, 1.997]}, "barrier_eV": [4.965, 4.985, 4.949]}}, "run_times": ["r²SCAN relaxation and search for lower states of the perfect supercell, in the DFT code (160 atoms): 79 s on 8 vCPUs (AMD EPYC).", "r²SCAN relaxation and search for lower states, in the DFT code (159 atoms): 96 s on 8 vCPUs (AMD EPYC).", "r²SCAN relaxations and searches for lower states under strain of the perfect supercell, in the DFT code, 5 runs (160 atoms): 119 to 241 s each on 8 vCPUs (AMD EPYC).", "r²SCAN relaxations and searches for lower states under strain, in the DFT code (159 atoms): 691 s on 8 vCPUs (AMD EPYC).", "r²SCAN saddle search and search for lower states, in the DFT code (159 atoms): 891 s on 8 vCPUs (AMD EPYC).", "r²SCAN saddle searches and searches for lower states under strain, in the DFT code (159 atoms): 6,233 s on 8 vCPUs (AMD EPYC).", "HSE06 relaxation and search for lower states of the perfect supercell, in the DFT code (160 atoms): 27 s on one H200.", "HSE06 relaxation and search for lower states, in the DFT code (159 atoms): 19 s on one H200.", "HSE06 saddle search and search for lower states, in the DFT code (159 atoms): 39 s on one H200.", "PBEsol relaxation and search for lower states of the perfect supercell, in the DFT code (160 atoms): 36 s on 8 vCPUs (AMD EPYC).", "PBEsol relaxation and search for lower states, in the DFT code (159 atoms): 84 s on 8 vCPUs (AMD EPYC).", "PBEsol saddle search and search for lower states, in the DFT code (159 atoms): 113 s on 8 vCPUs (AMD EPYC)."]}